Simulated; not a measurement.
{"formula": "PdZn3", "space_group": "I4/mmm", "property": "plasma frequency and Fermi velocity", "method": {"name": "r²SCAN", "program": "The DFT code and BoltzTraP2 26.3.1", "known_error": "In our tests on 28 metals, its plasma frequencies missed the measured ones by 13% in the median and were mostly too high, most of all in the magnets Fe and FeSn, at 1.7 and 2.6 times the measured."}, "notes": ["BoltzTraP2 interpolated the bands from 330 irreducible k-points. The sums over the Fermi surface are at 300 K, without spin–orbit coupling. The plasma frequency is Drude's, unscreened. All electrons are taken to have one mean free path λ, which isn't calculated. Correlations that make electrons heavier are left out."], "caution": "The crystal's structure or ground state is in some doubt; see the notes after the results.", "structure": {"cell": {"a": 3.711, "c": 8.059}, "sites": [["Pd", "2a", 0, 0, 0], ["Zn", "2b", 0, 0, 0.5], ["Zn", "4d", 0, 0.5, 0.25]], "relaxed_in": "r²SCAN", "starting_structure": "a calculated one from the Materials Project"}, "values": {"plasma_frequency_eV": 7.15, "rms_fermi_velocity_1e5_m_per_s": 11.5, "resistivity_times_mean_free_path_1e-16_ohm_m2": 11.3, "lowest_plasma_frequency_eV": 5.47, "highest_plasma_frequency_eV": 7.86, "resistivity_times_mean_free_path_along_best_axis_1e-16_ohm_m2": 9.59, "resistivity_times_mean_free_path_along_worst_axis_1e-16_ohm_m2": 17.5}, "ground_state": {"method": "r²SCAN", "program": "dft", "energy_above_hull_meV_per_atom": 0, "magnetic_order": "none"}, "notes_on_the_results": {"notes": ["The plasma frequency is 7.86 eV in the ab plane and 5.47 along c, with a root mean square of 7.15. On their own k-mesh, these sums have 0.21 states per eV and atom at the Fermi level.", "The resistivity times λ is 9.59 × 10⁻¹⁶ Ω m² in the ab plane and 17.5 along c, with a harmonic mean of 11.3.", "The remaining notes are on the crystal's structure and ground state.", "Learned potentials relaxed some other structures of this formula and put them higher, and DFT didn't calculate them, so one may still be lower."]}, "run_times": {"this_property": ["r²SCAN single point with band energies, 3 runs (4 atoms, 864 k-points): from 8 s (bands at 153 k-points) to 11 s (bands at 330 k-points) on 4 vCPUs (AMD EPYC), summing to 28 s.", "BoltzTraP2, band interpolation and Boltzmann transport, 2 runs (4 atoms, 3 bands): 7 s (153 irreducible k-points) and 8 s (330 irreducible k-points) on 4 vCPUs (Intel Xeon).", "Together these used 2.9 vCPU-minutes."]}}